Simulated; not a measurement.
{"formula": "PbAl2Sb2O7", "space_group": "R32", "property": "relaxed structure and formation energy", "method": {"name": "r²SCAN", "program": "dft", "known_error": "On oxides and halides in our tests, it missed measured formation enthalpies by 0.07 eV per atom and volumes by 1% on average. Its competing phases and elements may have used any of our builds. Put on one zero, their energies agreed within 0.13 meV per atom in nine of ten, but about one magnetic run in fifty ended in another state."}, "notes": ["A learned potential took the relaxation's first steps, and DFT finished it. No distortion of lower symmetry was looked for, except any that an order of spins or orbitals brings, so the crystal may be unstable against one.", "The values with spin–orbit coupling rest on a further run, with no atom moved. All the others leave it out. In our tests on four compounds of Pb, formation energies lay 0.12 eV per atom below measured enthalpies on average without the coupling, and 0.03 below with it.", "The hull is built from a list of measured and predicted phases of these elements, in the same method. Most of those were relaxed by a learned potential and then loosely by DFT, which in a few left the potential's cell as it was.", "Without spin–orbit coupling, which lowers free atoms of Tl, Pb, Bi and Po, the cohesive energy is too high.", "A label such as O1 counts that element's sites, in the structure's order.", "The formation energy is relative to fcc Pb, fcc Al, rhombohedral Sb and O₂ molecules.", "Our list of phases has no other structure of this formula, so none was compared.", "The gap in r²SCAN is typically 20 to 30% too narrow, by our tests.", "With spin–orbit coupling a gap in r²SCAN is usually too narrow, so it needn't be nearer the real one than the gap without."], "values": {"formation_energy_eV_per_atom": -2.139, "energy_above_hull_meV_per_atom": 48, "cohesive_energy_eV_per_atom": 5.05, "band_gap_eV": 3.22, "gap_is_direct": false, "least_direct_gap_eV": 3.89, "density_g_per_cm3": 5.24, "volume_Å3_per_atom": 16.3, "magnetic_order": "none", "formation_energy_with_spin_orbit_eV_per_atom": -2.104, "band_gap_with_spin_orbit_eV": 3.11, "least_direct_gap_with_spin_orbit_eV": 3.54, "dimensions_of_bonding": 3, "is_polar": false, "nearest_neighbours_Å": {"Al–O": 1.72, "Sb–O": 1.96, "Pb–O": 2.63}, "neighbours": {"Pb": "6 O at 2.63 Å [PbO₆ trigonal prism]", "Al": "4 O (1 at 1.72 and 3 at 1.77 Å) [AlO₄ tetrahedron]", "Sb": "3 O at 1.96 Å [SbO₃ trigonal pyramid]", "O1": "2 Al at 1.72 Å (180° apart)", "O2": "1 Al at 1.77 Å, 1 Sb at 1.96 Å (Al–O–Sb 115°) and 1 Pb at 2.63 Å"}, "shortest_distances_of_other_pairs_Å": {"Al–Sb": 3.14, "Al–Al": 3.44, "Pb–Al": 3.79}, "lowest_mixture_of_other_formulas": [{"formula": "AlSbO3", "space_group": "R-3", "share_of_atoms": 0.833, "formation_energy_eV_per_atom": -2.375, "structure_is_from": "Alexandria"}, {"formula": "PbO", "space_group": "P4/nmm", "share_of_atoms": 0.167, "formation_energy_eV_per_atom": -1.248, "structure_is_from": "the Materials Project"}], "energy_above_that_mixture_meV_per_atom": 48}, "structure": {"cell": {"a": 5.39, "c": 23.319}, "sites": [["Pb", "3a", 0, 0, 0], ["Al", "6c", 0, 0, 0.4262], ["Sb", "6c", 0, 0, 0.2213], ["O", "3b", 0, 0, 0.5], ["O", "18f", -0.0004, 0.6092, 0.0674]], "relaxed_in": "r²SCAN", "before_relaxation": {"source": "a calculated one, made by putting other elements into a structure from the Materials Project or the Crystallography Open Database and relaxing it with the learned potential PET-OMat", "space_group": "R32", "cell": {"a": 5.446, "c": 23.682}, "sites": [["Pb", "3a", 0, 0, 0], ["Al", "6c", 0, 0, 0.4267], ["Sb", "6c", 0, 0, 0.2215], ["O", "3b", 0, 0, 0.5], ["O", "18f", 0.0013, 0.6123, 0.0676]]}}, "notes_on_the_results": {"notes": ["Through its 6 O, Pb shares corners with 6 Al and 6 Sb. Through its 4 O, Al shares corners with 3 Pb, 1 Al (Al–O–Al 180°) and 3 Sb. Through its 3 O, Sb shares corners with 3 Pb and 3 Al.", "No moments survive from a start with parallel spins.", "The band gap is indirect, from the zone-boundary point k = (0, 0, 1.5) to a point near k = (0.33, 0.33, 0.48). The least direct gap lies at a point near k = (0.33, 0.31, 0.31). Here k is in the reciprocal axes of the conventional cell."]}, "run_times": {"relaxation_and_ground_state": ["r²SCAN single point, 2 runs (12 atoms): 9 s (32 k-points) and 16 s (49 k-points, spin-polarised) on 4 vCPUs.", "r²SCAN relaxation, 2 runs (12 atoms): 13 s (196 k-points, 2 steps) and 17 s (49 k-points, 7 steps) on 4 vCPUs (Intel Xeon).", "r²SCAN single point with band energies, 3 runs (12 atoms, 49 k-points): from 7 s (bands at 37 k-points) to 20 s (bands at 51 k-points) on 4 vCPUs, summing to 35 s.", "r²SCAN+SOC single point with band energies, 2 runs (12 atoms, 32 k-points): 7 s (with a search for the band edges over many further k-points) and 13 s (bands at 12 k-points) on 16 vCPUs.", "Together these used 11 vCPU-minutes."]}}